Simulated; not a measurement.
{"formula": "C2H10BGa", "space_group": "P2_12_12_1", "property": "orbital make-up of the electronic states", "method": {"name": "r²SCAN+rVV10, with Löwdin's projections of the states", "program": "our DFT code", "known_error": "In our tests on 61 crystals, our DFT code and VASP agreed within 0.05 eV on a centre and 1 point on a share nine times in ten, but another choice of orbitals often changes a share by 10 to 60% of itself, and typically moves a centre by 0.1 eV, or by 0.3 for an early metal's d and 0.7 for a metal's p."}, "notes": ["Our DFT code projects the states on free atoms' orbitals, made orthogonal by Löwdin's method, and our own script averages over energy, so counts and shares are approximate.", "A shell's centre is the mean energy of the middle 80% of its filled states, over all its element's atoms, and its marks are the means around their 10% and 90% points. Its count includes its share of the bonds, so a formally empty shell has one too.", "The shares of the highest filled and the lowest empty state are means over any states that are degenerate with them. Those within 0.3 eV can differ, since a flatter band nearby can outweigh that state.", "The rest of the states lies in shells that aren't named, such as most elements' outer s, or in no orbital, as between the atoms.", "The remaining notes are on the crystal's structure and ground state.", "In a crystal of molecules, the gap in r²SCAN+rVV10 was typically 35 to 45% narrower than by G₀W₀ in our tests."], "structure": {"cell": {"a": 6.085, "b": 7.293, "c": 11.181}, "sites": [["Ga", "4a", 0.1113, 0.072, 0.3686], ["B", "4a", 0.0327, 0.8597, 0.1288], ["C", "4a", 0.0757, 0.4024, 0.0451], ["C", "4a", 0.1054, 0.9082, 0.7908], ["H", "4a", -0.007, 0.8304, 0.8473], ["H", "4a", -0.0132, 0.7627, 0.4475], ["H", "4a", 0.0635, 0.4787, 0.3165], ["H", "4a", 0.0354, 0.0427, 0.7722], ["H", "4a", 0.0851, 0.4406, 0.9509], ["H", "4a", 0.0859, 0.7379, 0.2021], ["H", "4a", 0.0985, 0.3015, 0.4477], ["H", "4a", 0.1269, 0.8361, 0.7062], ["H", "4a", 0.1984, 0.9052, 0.0781], ["H", "4a", 0.241, 0.4079, 0.0825]], "relaxed_in": "r²SCAN+rVV10", "starting_structure": "a measured one from the Crystallography Open Database"}, "values": {"filled_shells": {"Ga 4s": {"electrons_per_atom": 0.9, "centre_eV": -4.61, "lower_mark_eV": -10.7, "upper_mark_eV": -0.9}, "Ga 4p": {"electrons_per_atom": 1.2, "centre_eV": null, "lower_mark_eV": null, "upper_mark_eV": -0.1}, "B 2p": {"electrons_per_atom": 2.7, "centre_eV": -1.84, "lower_mark_eV": -4.0, "upper_mark_eV": -0.7}, "C 2p": {"electrons_per_atom": 3.6, "centre_eV": -2.43, "lower_mark_eV": -3.8, "upper_mark_eV": -0.1}, "H 1s": {"electrons_per_atom": 0.9, "centre_eV": -3.99, "lower_mark_eV": -10.4, "upper_mark_eV": -1.0}}, "shares_within_0.3_eV_of_the_valence_band_top_percent": {"C 2p": 65, "Ga 4p": 17, "H 1s": 12, "B 2p": 3, "the rest": 3}, "shares_within_0.3_eV_of_the_conduction_band_bottom_percent": {"Ga 4p": 58, "B 2p": 19, "H 1s": 10, "Ga 4s": 2, "C 2p": 1, "the rest": 9}, "shares_of_the_highest_filled_state_percent": {"C 2p": 64, "Ga 4p": 17, "H 1s": 12, "B 2p": 4, "the rest": 2}, "shares_of_the_lowest_empty_state_percent": {"Ga 4p": 60, "B 2p": 20, "H 1s": 11, "Ga 4s": 1, "C 2p": 1, "the rest": 7}}, "ground_state": {"method": "r²SCAN+rVV10", "program": "our DFT code", "energy_above_hull_meV_per_atom": 92, "magnetic_order": "none"}, "notes_on_the_results": {"notes": ["Part of Ga 4p lies far down, among the s bands, which pull its lower mark down to −10.3 eV, and can pull its centre too, which comes out at −3.37 eV, so neither is given as a value.", "Energies are from the valence-band top, and states are counted down to −12 eV, or −17 for Ga 4s, Ga 4p, B 2p and C 2p. A shell may have gaps between its marks, so its centre is a mean and needn't be a level. Weight in a distant band can pull a mark far out, and the centre too.", "The remaining notes are on the crystal's structure and ground state.", "Its volume ends 12% smaller than in the measured structure from which it began. The calculation leaves out thermal and zero-point expansion."]}, "run_times": {"this_property": ["Our DFT code, r²SCAN+rVV10 single point with density of states (56 atoms, 48 k-points, 360-point k-mesh for the density of states): 2.6 min on 16 vCPUs (Intel Xeon)."]}}